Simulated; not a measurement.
{"formula": "IrSb3", "space_group": "Im-3", "property": "relaxed structure and ground state", "method": {"name": "r²SCAN+rVV10", "program": "dft", "spin_orbit_shift_from": {"band gap": "r²SCAN+rVV10+SOC", "formation energy": "r²SCAN+rVV10+SOC"}, "in_general": "The crystal is relaxed with density functional theory in a plane-wave PAW code, using r²SCAN+rVV10, with spin. That is r²SCAN, a meta-GGA functional, with the nonlocal rVV10 term for dispersion forces. DFT starts from a learned potential's guess (PET-MAD or PET-OMat) where that lies near the starting structure, and from the starting structure too where the guess goes far. A few collinear magnetic orders are tried wherever a moment survives, and the relaxation keeps the starting symmetry unless such an order lowers it. All this is at 0 K, for perfectly ordered crystals, without zero-point energy, spin–orbit coupling or a Hubbard U."}, "structure": {"cell": {"a": 9.294}, "sites": [["Ir", "8c", 0.25, 0.25, 0.25], ["Sb", "24g", 0, 0.1533, 0.3397]], "relaxed_in": "r²SCAN+rVV10", "starting_structure": "a measured one from the Crystallography Open Database", "before_relaxation": {"space_group": "Im-3", "cell": {"a": 9.249}, "sites": [["Ir", "8c", 0.25, 0.25, 0.25], ["Sb", "24g", 0, 0.157, 0.343]]}}, "values": {"volume_Å3_per_atom": 25.09, "density_g_per_cm3": 9.23, "formation_energy_eV_per_atom": -0.387, "cohesive_energy_eV_per_atom": 4.38, "band_gap_eV": 0.41, "least_direct_gap_eV": 0.41, "formation_energy_with_spin_orbit_eV_per_atom": -0.376, "band_gap_with_spin_orbit_eV": 0.42, "magnetic_order": "none"}, "measured": ["Measured at an unlisted temperature: a = 9.249 Å (Kjekshus and Pedersen, Acta Crystallographica 14, 1065, 1961; COD 2310426). The relaxed volume is 1.5% larger. In the measured cell, the relaxed fractional coordinates put every atom within 0.05 Å of its measured place."], "notes_on_the_results": {"notes": ["Relaxed IrSb₃: space group Im-3, 16 atoms in the primitive cell, 25.09 Å³ per atom, 9.23 g/cm³", "Neighbours: Ir has 6 Sb at 2.63 Å [octahedron, angles 85 to 95°]. Sb has 2 Ir at 2.63 Å and 2 Sb at 2.85 and 2.98 Å.", "Formation energy: −0.387 eV per atom, from fcc Ir (space group Fm-3m) and rhombohedral Sb (space group R-3m).", "Magnetism: no moments survive from a start with parallel spins.", "Band gap (r²SCAN+rVV10): 0.41 eV, direct, at Γ.", "Band gap in r²SCAN+rVV10, with spin–orbit coupling: 0.42 eV, against 0.41 eV without it. With it the gap is direct, or nearly so. That change is small, as is the mean one in the direct gaps, so these bands are taken not to be inverted by it.", "In r²SCAN+rVV10 the coupling raises the formation energy by 0.011 eV per atom, to −0.376."]}, "run_times": {"this_calculation": ["r²SCAN+rVV10 single point, 4 runs (16 atoms): from 6 s (3×3×3 k-mesh) to 18 s (128 k-points) on 4 vCPUs (AMD EPYC), summing to 41 s.", "r²SCAN+rVV10 relaxation (16 atoms, 4×4×4 k-mesh, 4 steps): 7 s on 16 vCPUs (Intel Xeon).", "r²SCAN+rVV10 single point with band energies (16 atoms, 4×4×4 k-mesh, bands at 23 k-points): 5 s on 16 vCPUs (AMD EPYC).", "r²SCAN+rVV10 single point with band energies (16 atoms, 4×4×4 k-mesh, bands at 2 k-points): 7 s on 4 vCPUs (AMD EPYC).", "r²SCAN+rVV10+SOC single point with band energies, 2 runs (16 atoms, 3×3×3 k-mesh): 8 s (with a search for the band edges over many further k-points) and 10 s (bands at 8 k-points) on 16 vCPUs (AMD EPYC).", "Together these used 11 vCPU-minutes."]}}